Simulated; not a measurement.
{"formula": "Ag3Au8In2", "space_group": "Cmmm", "property": "Bader charges", "method": {"name": "r²SCAN, with Bader's analysis of the density", "program": "our DFT code", "known_error": "In our tests on over 100 crystals, our DFT code's and VASP's mean charges of an element differed by 0.01 e in the median, and by about 0.3 e at most, in perchlorates, where our DFT code's match a calculation with all the electrons."}, "notes": ["A Bader charge is not an oxidation state: in a salt it's usually smaller, and in an alloy it also counts how the atoms share the space.", "Our own script averages the atoms' charges, and gives any maximum of the density on a bond between two like atoms of a non-metal or metalloid to those atoms.", "Electrons between the atoms, as in an electride, count as an atom's unless the density has a maximum there.", "The values leave out spin–orbit coupling."], "values": {"mean_charges_e": {"Ag": 0.22, "Au": -0.31, "In": 0.89}, "mean_basin_volumes_Å3": {"Ag": 17.4, "Au": 21.5, "In": 18.3}}, "structure": {"cell": {"a": 7.825, "b": 16.966, "c": 3.926}, "sites": [["Ag", "2a", 0, 0, 0], ["Ag", "4h", 0.2795, 0, 0.5], ["Au", "4j", 0, 0.1251, 0.5], ["Au", "4j", 0, 0.3679, 0.5], ["Au", "8p", 0.2461, 0.3739, 0], ["In", "4i", 0, 0.2474, 0]], "relaxed_in": "r²SCAN", "starting_structure": "a calculated one from the Alexandria database"}, "ground_state": {"method": "r²SCAN", "program": "our DFT code", "energy_above_hull_meV_per_atom": 52, "magnetic_order": "none"}, "run_times": {"this_property": ["Our DFT code, r²SCAN single point with Bader charges (13 atoms, 360 k-points): 22 s on 16 vCPUs (Intel Xeon)."]}}